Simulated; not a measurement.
{"formula": "CaRh3C", "space_group": "Pm-3m", "property": "electric field gradients and quadrupole couplings", "method": {"name": "r²SCAN", "program": "dft", "known_error": "In our tests on 74 crystals, none a known magnet or with a U, 83 quadrupole couplings lay typically 10% from the measured ones, but small ones can be far off, and in four salts with nearly degenerate d orbitals Fe's Mössbauer splittings were mostly 1.6 to 3 times too large."}, "notes": ["The gradients are for atoms at rest. Vzz is the tensor's principal value of largest size.", "The gradients are those of the magnetic state, whose order, uneven filling of the orbitals or slight distortion can give a site a gradient or an asymmetry that the structure's symmetry forbids. Where it makes a site's atoms differ, the largest is given."], "caution": "Some of these results are doubtful; see the notes after them.", "structure": {"cell": {"a": 4.133}, "sites": [["Ca", "1a", 0, 0, 0], ["Rh", "3c", 0, 0.5, 0.5], ["C", "1b", 0.5, 0.5, 0.5]], "relaxed_in": "r²SCAN", "starting_structure": "a calculated one, made by putting other elements into a structure from the Materials Project or the Crystallography Open Database and relaxing it with the learned potential PET-OMat"}, "values": {"sites": {"Ca": {"Vzz_1e21_V_per_m2": 0.0}, "Rh": {"Vzz_1e21_V_per_m2": -0.13, "asymmetry": 0.0, "Vzz_axis": "along ⟨100⟩ (towards a neighbouring C)"}, "C": {"Vzz_1e21_V_per_m2": 0.0}}}, "ground_state": {"method": "r²SCAN", "program": "dft", "energy_above_hull_meV_per_atom": 0, "magnetic_order": "ferromagnetic", "kind_of_order_is_decided_in_this_method": false}, "notes_on_the_results": {"notes": ["At Rh, a coarser mesh of k-points changes the gradient by 10%.", "Among the atoms of Rh, Vzz lies along 3 different directions.", "By Löwdin's projections, Rh's d orbitals hold 8.26 electrons, and dxy + dx²−y² − (dxz + dyz)/2 − dz² is +0.58, with z along the axis of Vzz. These counts move charge from anions to cations, so they compare only between sites with like neighbours, and to about 0.03 electron. A positive imbalance makes Vzz more positive, but uneven p orbitals, which aren't counted, often outweigh it.", "The remaining notes are on the crystal's structure and ground state.", "The magnetic order is undecided, since the lowest states are too close to rank with confidence. DFT often gives a metal weak moments that the real one lacks, so this one's may not be real."]}, "run_times": {"this_property": ["r²SCAN single point with electric field gradients, 2 runs (5 atoms, spin-polarised): 62 s (2,916 k-points) and 81 s (5,488 k-points) on 4 vCPUs (AMD EPYC).", "r²SCAN single point (5 atoms, 1,372 k-points, spin-polarised): 31 s on 4 vCPUs (AMD EPYC).", "Together these used 12 vCPU-minutes."]}}